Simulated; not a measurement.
{"material": "amorphous C₆₄B₁₈Si₁₈ at 2.051 g/cm³", "family": "covalent amorphous films", "design": {"base": "C", "second": "Si", "second_percent": 18, "third": "B", "third_percent": 18, "fourth": null, "fourth_percent": 0, "packing": 72}, "nominal_atomic_percent": {"B": 18.0, "C": 64.0, "Si": 18.0}, "method": "One cell of this glass, which learned potentials quenched from the melt and DFT then relaxed. One cell's values scatter about the glass's. Springs hindered gas molecules from forming while it was hot, and where there is Si they also hinder any O from bonding to C or H. The density is an input. So fast a quench leaves far more dangling bonds than a real film has, and the composition may really crystallise or unmix. VASP then calculated the cells in r²SCAN+rVV10 at one k-point, without spin. A learned potential proposes how the ions follow a strain or a field, and directions in which it slides are pinned. That can leave one cell's modulus a fifth too high. The moduli are Voigt's averages, an upper bound. Neighbours are counted within 0.4 Å of the sum of their covalent radii but not across four-membered rings, and their means are over the atoms other than hydrogen. The mean bond length averages each kind of bond's median, and leaves out bonds to hydrogen. The formation energy is from the elements' crystals and molecules, with no correction. The electrons' responses are plain r²SCAN's. The spectrum is of independent electrons on a finer mesh, with the empty bands raised by HSE06's shift. The index is at 633 nm, from ε∞ in a finite field, with that spectrum's dispersion.", "check_against_measurements": {"summary": "Against measurements on deposited films, at their measured densities, this method's mean error, and its root-mean-square error in a change, were: Young's modulus 15% high and 31% (9 cases, and 4 with no value); index 31% high and 76% (10 cases, and 7 with no value); dielectric constant κ 4% low and 23% (13 cases, and 1 with no value). Over amorphous materials of all sorts, they were 1% high and 2% for 50 bond lengths, and 1% high and 13% for 53 coordination numbers. The index did no better than predicting no change. No formation energy or thermal conductivity was compared.", "properties": {"Young's modulus": {"bar": "missed, with an error in a change of 31%, against a bar of 22% and 143% for predicting no change", "least_change_taken_as_resolved": "37%"}, "dielectric constant κ": {"bar": "missed, with an error in a change of 23%, against a bar of 15% and 40% for predicting no change", "least_change_taken_as_resolved": "27%"}, "mean bond length": {"bar": "missed, with an error in a change of 2.7% among films, against a bar of 2% and 22% for predicting no change", "least_change_taken_as_resolved": "4%"}, "mean coordination number": {"bar": "missed, with an error in a change of 13% (15% among films), against a bar of 10% and 69% for predicting no change", "least_change_taken_as_resolved": "17%"}}, "failed": {"refractive index": "an error in a change of 76%, against a bar of 3.5% and 18% for predicting no change"}}, "atoms_in_the_cell": {"B": 18, "C": 64, "Si": 18}, "density_g_per_cm3": 2.051, "youngs_modulus_gpa": 186.559, "mean_coordination": 3.46, "mean_bond_length_angstrom": 1.692, "formation_energy_ev_per_atom": 0.478, "pressure_gpa": -6.196, "bulk_modulus_gpa": 101.313, "shear_modulus_gpa": 78.182, "failures": [], "structure_from_the_learned_potential": {"cubic_cell_side_angstrom": 10.595, "positions_angstrom": {"B": [[5.471, 5.615, 2.34], [1.999, 0.561, 9.961], [0.529, 4.842, 0.982], [6.147, 0.333, 10.234], [8.774, 7.307, 8.105], [0.321, 1.622, 2.782], [8.646, 7.815, 3.056], [6.447, 0.128, 1.357], [8.948, 10.112, 7.053], [3.63, 3.541, 4.766], [2.183, 1.461, 4.117], [1.877, 7.258, 4.755], [4.704, 1.169, 5.0], [7.603, 3.612, 0.21], [3.729, 7.673, 2.233], [3.776, 4.832, 2.854], [8.328, 2.538, 1.576], [1.594, 5.583, 6.176]], "C": [[3.977, 6.16, 2.138], [4.342, 5.466, 9.057], [2.336, 8.219, 1.767], [4.91, 5.367, 6.103], [4.912, 8.642, 2.391], [8.222, 5.154, 2.354], [7.933, 6.395, 2.815], [8.077, 3.689, 6.501], [5.295, 0.607, 2.238], [3.484, 0.342, 9.619], [10.1, 8.369, 3.077], [0.592, 0.872, 9.217], [6.21, 8.079, 2.665], [7.432, 8.798, 2.787], [9.797, 8.355, 8.807], [2.088, 5.212, 7.694], [0.418, 4.592, 5.456], [7.5, 7.889, 7.346], [9.991, 0.472, 3.129], [6.177, 4.263, 10.358], [8.532, 2.344, 10.574], [7.653, 1.896, 4.826], [2.847, 4.667, 4.108], [4.724, 0.308, 9.773], [8.174, 4.738, 7.464], [4.5, 10.038, 2.332], [6.61, 10.128, 6.587], [4.932, 3.934, 2.219], [4.093, 7.632, 5.753], [8.179, 4.064, 1.673], [3.156, 9.726, 4.963], [0.704, 7.173, 5.967], [5.247, 4.548, 0.897], [8.732, 0.914, 7.745], [1.768, 0.666, 0.96], [3.019, 8.345, 5.153], [5.285, 8.144, 6.279], [6.6, 4.688, 7.777], [4.733, 4.019, 5.672], [0.66, 5.449, 2.283], [0.406, 4.162, 10.293], [8.618, 2.903, 5.437], [3.606, 2.049, 4.334], [0.913, 2.449, 3.903], [2.728, 5.85, 5.017], [5.411, 9.556, 6.111], [6.521, 6.654, 2.71], [3.944, 6.262, 5.627], [7.654, 10.098, 2.201], [5.795, 3.181, 5.769], [5.75, 4.747, 9.117], [4.396, 10.327, 5.419], [5.979, 5.825, 6.895], [3.947, 6.298, 10.223], [9.2, 5.759, 7.753], [6.103, 2.149, 4.769], [0.805, 1.578, 1.301], [4.379, 5.706, 0.814], [10.385, 10.046, 6.286], [6.695, 3.303, 6.872], [6.275, 7.249, 6.902], [2.062, 10.436, 4.12], [7.627, 9.267, 7.047], [3.278, 5.259, 8.223]], "Si": [[10.56, 1.123, 7.383], [1.004, 7.225, 2.837], [10.053, 5.934, 6.101], [0.854, 7.557, 9.189], [8.002, 0.844, 9.541], [1.111, 4.307, 3.682], [9.819, 10.0, 9.883], [7.295, 1.292, 6.683], [10.523, 2.809, 5.516], [0.178, 9.885, 4.33], [0.522, 5.273, 8.87], [10.513, 2.372, 10.406], [0.498, 8.555, 7.129], [9.587, 9.771, 1.779], [2.619, 7.607, 0.009], [5.061, 2.271, 3.087], [2.593, 10.071, 2.214], [8.282, 1.13, 3.126]]}}, "structure_relaxed_by_dft": {"cubic_cell_side_angstrom": 10.595, "positions_angstrom": {"B": [[5.471, 5.568, 2.417], [1.944, 0.45, 10.029], [0.508, 4.865, 0.948], [6.112, 0.227, 10.271], [8.759, 7.291, 8.101], [0.329, 1.64, 2.791], [8.676, 7.801, 3.1], [6.479, 0.05, 1.356], [8.945, 10.079, 7.106], [3.642, 3.545, 4.71], [2.204, 1.472, 4.095], [1.876, 7.28, 4.788], [4.727, 1.163, 4.943], [7.622, 3.674, 0.194], [3.737, 7.681, 2.23], [3.794, 4.863, 2.846], [8.3, 2.527, 1.602], [1.538, 5.657, 6.156]], "C": [[3.97, 6.171, 2.109], [4.324, 5.502, 9.021], [2.361, 8.245, 1.768], [4.932, 5.346, 6.066], [4.925, 8.648, 2.415], [8.293, 5.177, 2.327], [7.983, 6.387, 2.815], [8.083, 3.69, 6.461], [5.332, 0.609, 2.23], [3.416, 0.035, 9.729], [10.128, 8.37, 3.123], [0.555, 0.809, 9.253], [6.222, 8.05, 2.712], [7.443, 8.77, 2.833], [9.752, 8.323, 8.831], [2.046, 5.25, 7.666], [0.427, 4.615, 5.436], [7.503, 7.866, 7.337], [10.003, 0.483, 3.117], [6.176, 4.311, 10.34], [8.469, 2.319, 0.0], [7.659, 1.856, 4.848], [2.848, 4.67, 4.097], [4.671, 0.072, 9.861], [8.172, 4.737, 7.449], [4.52, 10.046, 2.347], [6.602, 10.123, 6.624], [4.943, 3.963, 2.186], [4.092, 7.633, 5.771], [8.184, 4.067, 1.635], [3.146, 9.747, 5.007], [0.685, 7.201, 5.945], [5.244, 4.61, 0.873], [8.722, 0.913, 7.779], [1.746, 0.673, 0.991], [3.013, 8.357, 5.192], [5.288, 8.142, 6.283], [6.595, 4.68, 7.751], [4.733, 4.0, 5.654], [0.619, 5.462, 2.265], [0.339, 4.173, 10.262], [8.638, 2.922, 5.4], [3.628, 2.05, 4.25], [0.923, 2.461, 3.905], [2.748, 5.863, 4.994], [5.399, 9.558, 6.146], [6.524, 6.623, 2.739], [3.955, 6.258, 5.609], [7.654, 10.04, 2.184], [5.795, 3.159, 5.742], [5.727, 4.759, 9.094], [4.389, 10.345, 5.454], [6.007, 5.807, 6.852], [3.964, 6.397, 10.176], [9.205, 5.761, 7.714], [6.117, 2.144, 4.724], [0.787, 1.61, 1.318], [4.377, 5.784, 0.768], [10.394, 10.07, 6.319], [6.7, 3.297, 6.846], [6.292, 7.234, 6.87], [2.071, 10.452, 4.155], [7.634, 9.255, 7.06], [3.244, 5.276, 8.208]], "Si": [[10.548, 1.117, 7.411], [1.029, 7.227, 2.823], [9.982, 5.967, 5.989], [0.852, 7.547, 9.166], [7.933, 0.814, 9.557], [1.107, 4.321, 3.669], [9.735, 9.954, 9.897], [7.308, 1.263, 6.692], [10.549, 2.815, 5.527], [0.185, 9.91, 4.365], [0.446, 5.263, 8.804], [10.468, 2.355, 10.42], [0.505, 8.568, 7.151], [9.598, 9.745, 1.834], [2.668, 7.78, 10.54], [5.072, 2.272, 3.027], [2.607, 10.096, 2.242], [8.274, 1.102, 3.152]]}}, "run_times": ["melt and quenches on learned NEPs in LAMMPS, and an anneal on PET-MAD-S 1.6, 6 runs (100 atoms): 2,706 to 5,186 s each on 4 vCPUs (AMD EPYC, Intel Xeon).", "r²SCAN+rVV10 relaxation in VASP, 5 runs (100 atoms): 382 to 1,026 s each on 16 vCPUs (AMD EPYC).", "r²SCAN response to a field in VASP, with no result, 2 runs: 48 to 3,192 s each on 16 vCPUs (AMD EPYC).", "r²SCAN+rVV10 elastic constants in VASP, 5 runs (100 atoms): 574 to 1,382 s each on 16 vCPUs (AMD EPYC, Intel Xeon).", "HSE06 levels in VASP, 3 runs (100 atoms): 76 to 89 s each on 16 vCPUs (AMD EPYC).", "r²SCAN optical spectrum in VASP, 3 runs (100 atoms): 255 to 426 s each on 16 vCPUs (AMD EPYC).", "r²SCAN response to a field in VASP (100 atoms): 1,974 s on 16 vCPUs (AMD EPYC).", "a step, with no result: 3,639 s on 16 vCPUs (AMD EPYC).", "r²SCAN+rVV10 force constants in VASP (100 atoms): 556 s on 16 vCPUs (AMD EPYC)."]}